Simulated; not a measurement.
{"formula": "HfRh", "space_group": "Pm-3m", "property": "sound speeds, the Debye temperature, and rough estimates of the thermal conductivity", "method": {"name": "Christoffel's equation for sound, starting from the crystal as relaxed in optB86b-vdW", "program": "VASP 6.6.1", "run_in": "optB86b-vdW", "by_quantity": ["Debye temperature, longitudinal speed of sound, transverse speed of sound: optB86b-vdW, from the elastic constants"], "in_general": "The elastic constants, from strained cells in the ground state's own method, give the speeds and the Debye temperature. Cahill's model gives the conductivity of a glass, and Slack's formula a rough one for the crystal, with no scattering calculated and the anharmonicity guessed from Poisson's ratio. In our test on 51 measured crystals, with r²SCAN's elastic constants, Slack's was typically off by a factor of 2.6, either way. The ground state's own program gives the stresses. Our own scripts fit the elastic constants to them, and apply the published formulas."}, "values": {"longitudinal_sound_speed_of_a_polycrystal_in_km/s": 4.04, "shear_sound_speed_of_a_polycrystal_in_km/s": 1.32, "Debye_mean_of_the_sound_speeds_in_km/s": 1.39, "highest_sound_speed_in_any_direction_in_km/s": 4.42, "lowest_sound_speed_in_any_direction_in_km/s": 0.61, "acoustic_impedance_of_a_polycrystal_in_MRayl": 55.2, "Debye_temperature_from_the_elastic_constants_in_K": 161, "least_lattice_thermal_conductivity_at_300_K_by_Cahill's_model_in_W/(m_K)": 0.53, "lattice_thermal_conductivity_at_300_K_by_Slack's_formula_in_W/(m_K)": null}, "structure": {"cell": {"a": 3.245}, "sites": [["Hf", "1a", 0, 0, 0], ["Rh", "1b", 0.5, 0.5, 0.5]], "relaxed_in": "optB86b-vdW", "starting_structure": "a measured one from the Crystallography Open Database"}, "notes_on_the_results": {"notes": ["Sound, from the elastic constants by VASP's optB86b-vdW: in a polycrystal 4.04 km/s lengthwise and 1.32 in shear, from a bulk modulus of 191 GPa, a shear modulus of 23.8 GPa and a density of 13.68 g/cm³. Its acoustic impedance is 55.2 MRayl.", "The three waves' speeds in km/s are 3.80, 2.04 and 2.04 along a. Over all directions they range from 0.61 to 4.42.", "Debye temperature: 161 K, from a mean speed of 1.39 km/s, which is over the single crystal's directions and weights the slowest waves most.", "Cahill's model gives 0.53 W/(m K) at 300 K for the conductivity that its lattice would have as a glass, which is roughly the least that it could have.", "In optB86b-vdW it is a metal, whose electrons carry and scatter heat, so Slack's estimate is left out."]}, "run_times": {"this_calculation": ["The learned potential PET-OMat, finite-difference Hessian to precondition DFT's relaxation, 2 runs (2 atoms): 1 s each on 4 vCPUs (AMD EPYC).", "VASP, optB86b-vdW relaxation in a fixed cell for the elastic constants, 2 runs (2 atoms, 25×25×25 k-mesh, 1 step): 91 s to 4.7 min each on 16 vCPUs (AMD EPYC).", "Together these used 99 vCPU-minutes."]}}